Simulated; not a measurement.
{"formula": "BaMoO4", "space_group": "I4_1/amd", "property": "surface energy and band edges", "of": {"face": "(1 0 1)", "termination": "Ba, with 2 O at 0.52 Å beneath it as cut"}, "method": {"name": "r²SCAN on a slab, with HSE06 for the band edges that are marked so", "program": "dft", "known_error": "In our tests on ten faces, ionisation energies were on average 0.4 eV off in HSE06 and 0.8 in r²SCAN, and up to 1.1 and 1.7 too low (MgO), and seven faces' affinities 0.3 and 0.4 eV off on average, and up to 0.9 and 1.2; the surface energy is untested."}, "notes": ["The band edges are the crystal's own, and leave out the face's states in the gap.", "The cut breaks 13.9 Ba–O (2.71 to 2.85 Å) bonds per nm², for the two new faces together.", "The slab is bare and stoichiometric. A learned potential (PET-OMat) chose its cut and starting positions, from which r²SCAN relaxed it, with its middle held. A reconstruction may have been missed.", "The remaining notes are on the crystal's structure and ground state.", "In a wide-gap oxide of Ti, V, Nb, Ta, Mo or W, the gap in r²SCAN is typically 0 to 15% below the measured edge of absorption, by our tests."], "caution": "The crystal's structure or ground state is in some doubt; see the notes after the results.", "values": {"surface_energy_J_per_m2": 0.47, "ionisation_energy_eV": 5.86, "electron_affinity_eV": 1.5, "ionisation_energy_hse06_eV": 6.6, "electron_affinity_hse06_eV": 1.18, "gap_at_face_eV": 4.21, "filled_surface_states_above_valence_top_eV": 0.15, "tensile_surface_stress_averaged_over_directions_N_per_m": 0.3, "outer_atoms_move_out_from_slab_middle_A": {"Ba": -0.25}}, "structure": {"origin_choice": 2, "cell": {"a": 8.018, "c": 7.14}, "sites": [["Ba", "4a", 0, 0.75, 0.125], ["Mo", "4b", 0, 0.25, 0.375], ["O", "16h", 0, 0.076, 0.2227]], "relaxed_in": "r²SCAN", "starting_structure": "a calculated one from the Open Quantum Materials Database", "slab": {"atoms": 36, "thickness_A": 16.0, "surface_cell": {"a": 6.7, "b": 6.7, "gamma": 106.5}}}, "ground_state": {"method": "r²SCAN", "program": "dft", "energy_above_hull_meV_per_atom": 35, "magnetic_order": "none"}, "notes_on_the_results": {"notes": ["Another cut of this face gives 0.56 J/m².", "The remaining notes are on the crystal's structure and ground state.", "The crystal lies 35 meV per atom above another structure of this formula, a measured one (COD 2300459) in space group I4_1/a."]}, "run_times": {"this_property": ["The learned potential PET-OMat, first guess at the structure, which DFT may not use (12 atoms): 8 s on 4 vCPUs (Intel Xeon).", "The learned potential PET-OMat, screening and relaxations of candidate slabs, 3 runs (at most 128 atoms): from 56 s (1 face) to 9.5 min (14 faces) on 16 vCPUs (AMD EPYC), summing to 13 min.", "r²SCAN relaxation in a fixed cell, 8 runs (cell with vacuum): from 12 s (24 atoms, 9 k-points, 5 steps) to 23 s (60 atoms, 6 k-points, 6 steps) on 16 vCPUs (AMD EPYC), summing to 2.2 min.", "r²SCAN single point, 13 runs: from 10 s (12 atoms, 54 k-points) to 41 s (36 atoms, 9 k-points, cell with vacuum) on 4 vCPUs (AMD EPYC), summing to 4.8 min.", "r²SCAN single point, 2 runs (9 k-points, cell with vacuum): 12 s (36 atoms) and 16 s (60 atoms) on 16 vCPUs (AMD EPYC).", "r²SCAN single point with band energies, 4 runs (9 k-points, cell with vacuum): from 21 s (36 atoms, bands at 13 k-points) to 34 s (60 atoms, bands at 16 k-points) on 16 vCPUs (AMD EPYC), summing to 1.7 min.", "r²SCAN single point with band energies (12 atoms, 3×3×3 k-mesh, bands at 1 k-point): 6 s on 4 vCPUs (AMD EPYC).", "HSE06 single point with band energies (12 atoms, 3×3×3 k-mesh, bands at 1 k-point): 7 s on 16 vCPUs (AMD EPYC).", "HSE06 single point, 4 runs (4 k-points, cell with vacuum): from 19 s (24 atoms) to 33 s (36 atoms) on 16 vCPUs (AMD EPYC), summing to 1.7 min.", "Together these used 5.3 vCPU-hours.", "These runs were for 4 cuts of its faces together."]}}